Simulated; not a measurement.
{"series": "Knocking atoms off hydroxylated monoclinic HfO₂(-111), with 2.3 terminal OH and 2.3 bridging OH per nm², then modified (added HF: 1 in the cell, or 0.8 per nm²), along the normal", "what_changes": "the kicked atoms", "about": "These values are gathered from the members' own records, and the series may have further members that aren't given here. A pair of members is compared in the methods that have both. The methods disagree on it if two put it in opposite orders, each by more than any stated margin, and it's otherwise too close to tell if one is within that margin. Signs are counted likewise. A percentage is null where the mean size is within the margin. Agreement between methods doesn't show that they're right.", "quantities": [{"quantity": "the least kick that takes it off, in eV", "methods_and_checks": ["Molecular dynamics in r²SCAN in VASP, on few k-points, with each threshold found to within 3%. Where surfaces are compared, each has one site, chosen for its few bonds to the host, and beside a foreign atom if any is. It needn't be the easiest site. A group's atoms all get the same velocity, and the threshold for a recoil of just one of them could be quite different. A sample was searched again in other functionals. Three thresholds in r²SCAN were checked against electron-beam damage. A threshold's largest part is the energy to free an atom, which was checked by 24 elements' cohesive energies, without zero-point or spin–orbit terms. In r²SCAN those are a mean of 0.36 eV (6%) off, and the differences between elements 0.51 eV (25%), of which 94% have the right sign. The three thresholds meet the marks that were set beforehand, and those differences miss theirs, of 20%. Neither check has a surface of this sort, so it's unchecked."], "members": [{"member": "F from atom 124, with 1 bond to Hf", "note": "Its own record lists doubts.", "r²SCAN": 7.84}, {"member": "HfF from atom 105, with 6 bonds to O", "note": "HfFO(OH) leaves. Its own record lists doubts.", "r²SCAN": 15.3}]}, {"quantity": "the frozen removal energy, in eV", "methods_and_checks": ["In VASP, on few k-points. The energy to take the kicked atoms far away with every atom frozen, theirs and the slab's, as single points on the r²SCAN structure. The slab and the free atoms are each neutral, and each the lowest that a few starting spins led to. The other methods start from r²SCAN's electronic states, and only rVV10 has long-range dispersion. Nothing relaxes, so it's more than a desorption energy. It can't be measured."], "members": [{"member": "F from atom 124, with 1 bond to Hf", "note": "Its own record lists doubts.", "r²SCAN": 7.21, "r²SCAN+rVV10": 7.25, "PBEsol": 7.45, "RPBE": 6.84, "HSE06": 7.01}, {"member": "HfF from atom 105, with 6 bonds to O", "note": "Its own record lists doubts.", "r²SCAN": 20.99, "r²SCAN+rVV10": 21.37, "PBEsol": 20.5, "RPBE": 18.33, "HSE06": 21.2}], "agreement": {"margin": 0.1, "all methods": {"on_each_member's_sign": {"agree": 2, "disagree": 0}, "on_each_pair's_order": {"agree": 1, "disagree": 0}}, "r²SCAN+rVV10 against r²SCAN": {"on_each_member's_sign": {"agree": 2, "disagree": 0}, "on_each_pair's_order": {"agree": 1, "disagree": 0}, "mean_difference": 0.21, "mean_absolute_difference_as_percent_of_the_mean_size": 1.5, "mean_absolute_difference_in_changes_between_members_as_percent_of_their_mean_size": 2.5}, "PBEsol against r²SCAN": {"on_each_member's_sign": {"agree": 2, "disagree": 0}, "on_each_pair's_order": {"agree": 1, "disagree": 0}, "mean_difference": -0.125, "mean_absolute_difference_as_percent_of_the_mean_size": 2.6, "mean_absolute_difference_in_changes_between_members_as_percent_of_their_mean_size": 5.3}, "RPBE against r²SCAN": {"on_each_member's_sign": {"agree": 2, "disagree": 0}, "on_each_pair's_order": {"agree": 1, "disagree": 0}, "mean_difference": -1.52, "mean_absolute_difference_as_percent_of_the_mean_size": 10.7, "mean_absolute_difference_in_changes_between_members_as_percent_of_their_mean_size": 16.6}, "HSE06 against r²SCAN": {"on_each_member's_sign": {"agree": 2, "disagree": 0}, "on_each_pair's_order": {"agree": 1, "disagree": 0}, "mean_difference": 0.005, "mean_absolute_difference_as_percent_of_the_mean_size": 1.5, "mean_absolute_difference_in_changes_between_members_as_percent_of_their_mean_size": 3.0}}}]}